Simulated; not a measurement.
{"formula": "Ag3CrO4Cl", "space_group": "P4/nmm", "property": "phonon spectrum", "method": {"name": "harmonic phonons by finite displacements in r²SCAN", "program": "Our DFT code for the forces and phonopy 4.13 for the interpolation, with our own scripts for the force constants and sums", "known_error": "In our tests of r²SCAN, 11 of 136 crystals with a measured structure had an imaginary mode, and in 7 crystals whose lowest mode was at 20i to 73i cm⁻¹, VASP's lay within 9 cm⁻¹ of it."}, "notes": ["The force constants are from frozen waves at 6 distinct wavevectors, on a superlattice that is at least 10 Å across.", "The LO–TO splitting is from Born charges and ε∞ found by perturbation theory in our DFT code with r²SCAN.", "The optical frequencies at Γ are without the shift of the longitudinal modes.", "The zone's boundary is listed only where a wave doubles the cell.", "The dispersion's lines are in the reciprocal axes of the conventional cell, and run from Γ up to the wave that doubles the primitive cell. A point with * is interpolated, which is least sure for the lowest branches, and can make a real mode imaginary. At ζ = 0 the longitudinal modes have their shift for that direction.", "A negative frequency is an imaginary one.", "The remaining notes are on the crystal's structure and ground state.", "The gap in r²SCAN is typically 20 to 30% too narrow, by our tests."], "caution": "Some of these results are doubtful; see the notes after them.", "structure": {"origin_choice": 2, "cell": {"a": 7.356, "c": 5.266}, "sites": [["Ag", "2c", 0.25, 0.25, 0.383], ["Ag", "4d", 0, 0, 0], ["Cr", "2b", 0.75, 0.25, 0.5], ["Cl", "2c", 0.25, 0.25, 0.8615], ["O", "8i", 0.25, 0.5691, 0.3123]], "relaxed_in": "r²SCAN", "starting_structure": "a measured one from the Crystallography Open Database"}, "values": {"has_imaginary_modes": true, "most_imaginary_frequency_cm-1": -51, "most_imaginary_at": "Γ", "highest_frequency_cm-1": 917, "optical_frequencies_at_gamma_cm-1": [-51, 33, 33, 33, 33, 38, 43, 43, 49, 52, 52, 54, 56, 64, 74, 77, 77, 81, 96, 116, 116, 118, 150, 171, 171, 174, 174, 190, 190, 196, 196, 248, 254, 324, 341, 350, 350, 350, 362, 362, 362, 380, 405, 812, 829, 835, 847, 847, 850, 850, 869], "highest_longitudinal_frequency_at_gamma_cm-1": 917, "frequencies_at_zone_boundary_cm-1": {"Z": [12, 31, 31, 35, 35, 37, 37, 44, 44, 46, 55, 62, 62, 75, 75, 76, 91, 92, 98, 112, 113, 119, 119, 122, 122, 125, 129, 150, 174, 174, 192, 192, 193, 193, 208, 222, 309, 340, 340, 360, 363, 363, 368, 368, 384, 406, 824, 833, 836, 845, 845, 847, 847, 911], "M": [19, 19, 31, 31, 42, 42, 44, 44, 56, 56, 64, 64, 66, 66, 89, 89, 98, 98, 99, 99, 100, 100, 118, 118, 134, 134, 139, 139, 141, 141, 175, 175, 182, 182, 250, 250, 333, 333, 345, 345, 363, 363, 368, 368, 400, 400, 823, 823, 835, 835, 838, 838, 900, 900], "X": [21, 21, 24, 24, 37, 37, 45, 45, 54, 54, 56, 56, 57, 57, 74, 74, 85, 85, 90, 90, 97, 97, 118, 118, 122, 122, 157, 157, 169, 169, 174, 174, 192, 192, 250, 250, 332, 332, 356, 356, 357, 357, 359, 359, 397, 397, 825, 825, 835, 835, 849, 849, 886, 886], "A": [21, 21, 37, 37, 38, 38, 46, 46, 48, 48, 53, 53, 59, 59, 79, 79, 89, 89, 103, 103, 105, 105, 120, 120, 126, 126, 139, 139, 159, 159, 171, 171, 172, 172, 231, 231, 326, 326, 356, 356, 356, 356, 379, 379, 402, 402, 820, 820, 833, 833, 864, 864, 873, 873], "R": [30, 30, 38, 38, 44, 44, 51, 51, 53, 53, 55, 55, 63, 63, 90, 90, 94, 94, 95, 95, 100, 100, 122, 122, 125, 125, 146, 146, 160, 160, 167, 167, 192, 192, 222, 222, 325, 325, 353, 353, 366, 366, 368, 368, 400, 400, 826, 826, 839, 839, 846, 846, 881, 881]}, "dispersion_cm-1": {"(ζ, 0, 0)": {"ζ = 0": [-51, 0, 0, 0, 33, 33, 33, 33, 38, 43, 45, 49, 52, 52, 54, 56, 63, 74, 77, 77, 81, 96, 116, 118, 141, 150, 171, 171, 174, 182, 190, 190, 196, 196, 248, 254, 324, 341, 350, 350, 350, 362, 362, 362, 380, 405, 812, 829, 835, 847, 850, 850, 869, 897], "ζ = 1/4*": [-23, 12, 12, 29, 33, 36, 39, 41, 44, 45, 52, 53, 55, 59, 60, 62, 74, 78, 79, 84, 87, 92, 113, 117, 137, 140, 170, 172, 172, 176, 176, 182, 191, 194, 248, 253, 326, 338, 352, 353, 354, 360, 361, 362, 387, 404, 816, 830, 835, 842, 848, 850, 876, 894], "ζ = 1/2": [21, 21, 24, 24, 37, 37, 45, 45, 54, 54, 56, 56, 57, 57, 74, 74, 85, 85, 90, 90, 97, 97, 118, 118, 122, 122, 157, 157, 169, 169, 174, 174, 192, 192, 250, 250, 332, 332, 356, 356, 357, 357, 359, 359, 397, 397, 825, 825, 835, 835, 849, 849, 886, 886]}, "(ζ, ζ, 0)": {"ζ = 0": [-51, 0, 0, 0, 33, 33, 33, 33, 38, 43, 45, 49, 52, 52, 54, 56, 63, 74, 77, 77, 81, 96, 116, 118, 141, 150, 171, 171, 174, 182, 190, 190, 196, 196, 248, 254, 324, 341, 350, 350, 350, 362, 362, 362, 380, 405, 812, 829, 835, 847, 850, 850, 869, 897], "ζ = 1/4*": [15, 18, 23, 30, 32, 40, 43, 48, 48, 53, 54, 55, 57, 59, 64, 74, 76, 78, 86, 88, 91, 99, 108, 119, 137, 140, 160, 166, 166, 166, 176, 177, 186, 189, 249, 252, 328, 337, 348, 354, 357, 360, 362, 365, 391, 403, 817, 831, 835, 839, 844, 844, 884, 899], "ζ = 1/2": [19, 19, 31, 31, 42, 42, 44, 44, 56, 56, 64, 64, 66, 66, 89, 89, 98, 98, 99, 99, 100, 100, 118, 118, 134, 134, 139, 139, 141, 141, 175, 175, 182, 182, 250, 250, 333, 333, 345, 345, 363, 363, 368, 368, 400, 400, 823, 823, 835, 835, 838, 838, 900, 900]}, "(0, 0, ζ)": {"ζ = 0": [-51, 0, 0, 0, 33, 33, 33, 33, 38, 43, 43, 49, 52, 52, 54, 56, 63, 74, 77, 77, 81, 103, 116, 116, 147, 150, 171, 171, 174, 174, 190, 190, 196, 196, 248, 258, 324, 341, 350, 350, 350, 362, 362, 362, 380, 407, 812, 829, 835, 847, 847, 850, 850, 917], "ζ = 1/4*": [-18, 18, 18, 31, 31, 40, 40, 47, 47, 52, 52, 52, 54, 55, 66, 74, 86, 86, 88, 88, 93, 102, 102, 110, 140, 150, 153, 153, 172, 172, 191, 191, 196, 196, 231, 242, 317, 340, 345, 357, 357, 361, 365, 365, 382, 407, 820, 829, 836, 846, 846, 848, 848, 914], "ζ = 1/2": [12, 31, 31, 35, 35, 37, 37, 44, 44, 46, 55, 62, 62, 75, 75, 76, 91, 92, 98, 112, 113, 119, 119, 122, 122, 125, 129, 150, 174, 174, 192, 192, 193, 193, 208, 222, 309, 340, 340, 360, 363, 363, 368, 368, 384, 406, 824, 833, 836, 845, 845, 847, 847, 911]}}, "density_of_states": {"bin_width_cm-1": 50, "percent_of_modes": [16, 22, 12, 13, 3, 0, 5, 12, 2, 0, 0, 0, 0, 0, 0, 0, 10, 4, 0], "percent_imaginary": 0.2}, "mean_frequency_cm-1": null, "zero_point_energy_meV_per_atom": null, "vibrational_entropy_J_per_K_mol_atoms": null, "isochoric_heat_capacity_J_per_K_mol_atoms": null}, "ground_state": {"method": "r²SCAN", "program": "our DFT code", "energy_above_hull_meV_per_atom": 4, "magnetic_order": "none"}, "notes_on_the_results": {"notes": ["There are imaginary modes at 1 of the 6 wavevectors that were calculated. The lowest calculated mode is 51i cm⁻¹ at Γ. It has 100% of its kinetic energy on O, and moves the atoms mostly perpendicular to c. O moves furthest. So the crystal would distort at 0 K, unless zero-point motion prevents it. Heat can make such a structure stable, which harmonic phonons can't show.", "The sums over the modes don't count as values, since they need every mode to be real. With every imaginary mode, which is 0.2% of all, taken as a real one of the same size, the sums over the zone give a mean frequency of 260 cm⁻¹, a zero-point energy of 48.4 meV per atom, and at 298 K an entropy of 34.9 and a heat capacity of 20.9 J/(K·mol of atoms). The lowest gap in the spectrum runs from 196 to 208 cm⁻¹."]}, "run_times": {"this_property": ["Our DFT code, r²SCAN single point (18 atoms, 128 k-points): 20 s on 4 vCPUs (AMD EPYC).", "Our DFT code, r²SCAN single point, 45 runs: from 15 s (18 atoms, 128 k-points) to 82 s (36 atoms, 64 k-points) on 16 vCPUs (AMD EPYC), summing to 29 min.", "Our DFT code, r²SCAN DFPT permittivity and Born charges with their ground state (18 atoms, 48 k-points, further k-points of its own for the field's response): 15 s on 16 vCPUs (AMD EPYC).", "phonopy, phonon spectrum and thermal properties from given force constants (18 atoms): 3 s on 4 vCPUs (AMD EPYC).", "phonopy, phonon density of states from given force constants (18 atoms): 2 s on 4 vCPUs (AMD EPYC).", "phonopy, phonon dispersion from given force constants (18 atoms): 2 s on 4 vCPUs (AMD EPYC).", "Together these used 7.8 vCPU-hours."]}}